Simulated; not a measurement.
{"formula": "Tl2Zr(AsO4)2", "space_group": "P-3", "property": "electric field gradients and quadrupole couplings", "method": {"name": "r²SCAN", "program": "dft", "known_error": "In our tests on 74 crystals, 83 quadrupole couplings of various elements lay typically 10% from the measured ones, and within 25% four times in five, though small ones can be far off."}, "notes": ["The gradients are for atoms at rest. Vzz is the tensor's principal value of largest size. A coupling is the size of eQVzz/h, for the isotope's tabulated quadrupole moment Q (Stone, IAEA, INDC(NDS)-0833, 2021). A site's number counts its element's sites in the structure's order.", "Spin–orbit coupling is left out, which can move the gradients at and beside Tl. In our tests it moved some heavy elements' by next to nothing, and Bi's in Bi₂Se₃ by over half.", "We haven't compared a gradient at Tl with measurement, so the known error doesn't cover it.", "The remaining notes are on the crystal's structure and ground state.", "The gap in r²SCAN is typically 20 to 30% too narrow, by our tests.", "With spin–orbit coupling a gap in r²SCAN is usually too narrow, so it needn't be nearer the real one than the gap without."], "structure": {"cell": {"a": 5.315, "c": 9.58}, "sites": [["Tl", "2d", "1/3", "2/3", 0.3582], ["Zr", "1a", 0, 0, 0], ["As", "2d", "1/3", "2/3", 0.8143], ["O", "2d", "1/3", "2/3", 0.64], ["O", "6g", 0.0604, 0.3449, 0.8728]], "relaxed_in": "r²SCAN", "starting_structure": "a calculated one, made by putting other elements into a structure from the Materials Project or the Crystallography Open Database and relaxing it with the learned potential PET-OMat"}, "values": {"sites": {"Tl": {"Vzz_1e21_V_per_m2": -4.77, "asymmetry": 0.0}, "Zr": {"Vzz_1e21_V_per_m2": -0.51, "asymmetry": 0.0, "isotope": "91Zr", "quadrupole_coupling_size_MHz": 2.18, "highest_NQR_line_MHz": 0.655}, "As": {"Vzz_1e21_V_per_m2": -5.08, "asymmetry": 0.0, "Vzz_axis": "along c (towards a neighbouring O)", "isotope": "75As", "quadrupole_coupling_size_MHz": 38.2, "highest_NQR_line_MHz": 19.1}, "O1": {"Vzz_1e21_V_per_m2": 13.0, "asymmetry": 0.0, "isotope": "17O", "quadrupole_coupling_size_MHz": 8.04, "highest_NQR_line_MHz": 2.41}, "O2": {"Vzz_1e21_V_per_m2": 12.2, "asymmetry": 0.13, "isotope": "17O", "quadrupole_coupling_size_MHz": 7.54, "highest_NQR_line_MHz": 2.25}}}, "ground_state": {"method": "r²SCAN", "program": "dft", "energy_above_hull_meV_per_atom": 18, "magnetic_order": "none"}, "notes_on_the_results": {"notes": ["By Löwdin's projections, As's p orbital along the axis of Vzz holds 0.66 electrons, and the two across it 0.67 each on average. These counts move charge from anions to cations, so they compare only between sites with like neighbours, and to about 0.03 electron. In our tests an imbalance of under 0.2 electron followed the gradient poorly."]}, "run_times": {"this_property": ["r²SCAN single point with electric field gradients (13 atoms, 196 k-points): 18 s on 4 vCPUs (Intel Xeon).", "r²SCAN single point (13 atoms, 196 k-points): 24 s on 4 vCPUs (Intel Xeon).", "Together these used 2.8 vCPU-minutes."]}}